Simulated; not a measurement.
{"formula": "YBiFe6(BO3)8", "space_group": "P2", "property": "effective masses", "method": {"name": "r²SCAN+U without spin–orbit coupling or phonons, as the bare bands' conductivity masses, averaged over each edge's carriers at 300 K", "program": "The DFT code and BoltzTraP2 26.3.1"}, "notes": ["A carrier's mass is the harmonic mean over directions.", "The distance to the next band is the least at one k-point, among the states within 0.1 eV of the edge.", "Spin–orbit coupling on its heavy atoms can change the masses markedly.", "The moments are held in their order, which a real crystal may have lost at 300 K. Another order, even of nearly the same energy, can halve or double a heavy mass.", "Values are capped at 50 mₑ. A heavier mass is only rough, and the interpolation's noise can make it far too light.", "The calculated cell is nearly 4 copies of a smaller one. That folds the bands, so the next band can be the same one, brought from another wavevector.", "These masses can depend strongly on the U, and with the same U two codes differed by a quarter in one of our tests. Real carriers in such a crystal may hop as small polarons, which are left out.", "The remaining notes are on the crystal's structure and ground state.", "In our tests on oxides, the gap in r²SCAN with a U missed measured ones by 0.5 eV on average, and was about as often too wide as too narrow.", "r²SCAN+U can choose the wrong magnetic order, or give one to a crystal that really has none."], "caution": "Some of these results are doubtful; see the notes after them.", "values": {"electron_mass_mₑ": 43, "electron_masses_by_direction_mₑ": {"along c": 21, "normal to the bc plane": "over 50", "along b": "over 50"}, "electron_density_of_states_mass_mₑ": 19, "effective_density_of_conduction_states_at_300_K_per_cm3": 2.1e+21, "distance_to_the_next_conduction_band_of_its_spin_eV": 0.0, "hole_mass_mₑ": 3.3, "hole_masses_by_direction_mₑ": {"along b": 2.4, "normal to the ab plane": 3.1, "along a": 6.0}, "hole_density_of_states_mass_mₑ": 3.0, "effective_density_of_valence_states_at_300_K_per_cm3": 1.3e+20, "distance_to_the_next_valence_band_of_its_spin_eV": 0.03}, "structure": {"cell": {"a": 6.086, "b": 9.588, "c": 7.5, "beta": 112.95}, "sites": [["Y", "1a", 0, 0.0017, 0], ["Bi", "1b", 0, 0.5003, 0.5], ["Fe", "1a", 0, 0.4521, 0], ["Fe", "1b", 0, 0.9517, 0.5], ["Fe", "2e", 0.4491, 0.2744, 0.2734], ["Fe", "2e", 0.4528, 0.7767, 0.7756], ["B", "1c", 0.5, 0.0519, 0], ["B", "1c", 0.5, 0.5008, 0], ["B", "1d", 0.5, 0.0012, 0.5], ["B", "1d", 0.5, 0.5516, 0.5], ["B", "2e", 0.0513, 0.7284, 0.2234], ["B", "2e", 0.0503, 0.2226, 0.726], ["O", "1c", 0.5, 0.6446, 0], ["O", "1c", 0.5, 0.9086, 0], ["O", "1d", 0.5, 0.1448, 0.5], ["O", "1d", 0.5, 0.4088, 0.5], ["O", "2e", 0.0239, 0.0803, 0.7142], ["O", "2e", 0.0345, 0.5856, 0.2091], ["O", "2e", 0.0914, 0.2971, 0.2038], ["O", "2e", 0.0931, 0.7971, 0.7037], ["O", "2e", 0.204, 0.8066, 0.1692], ["O", "2e", 0.2091, 0.2949, 0.6723], ["O", "2e", 0.3558, 0.4287, 0.0711], ["O", "2e", 0.3569, 0.9297, 0.5727], ["O", "2e", 0.3659, 0.1176, 0.0858], ["O", "2e", 0.3745, 0.6201, 0.5908]], "relaxed_in": "r²SCAN+U (U = 2.5 eV on Fe)", "starting_structure": "a calculated one from the Materials Project"}, "ground_state": {"method": "r²SCAN+U", "program": "dft", "energy_above_hull_meV_per_atom": 15, "magnetic_order": "antiferromagnetic"}, "notes_on_the_results": {"notes": ["Electrons: 21.1 mₑ along c, 73 normal to the bc plane and 120 along b, with a harmonic mean of 43.1. Their density-of-states mass, with all bands and valleys, is 19.1 mₑ. At the edge's own wavevector, the next band of its spin lies 0.02 eV higher. Among the states within 0.1 eV of the edge, that vertical distance falls to zero."], "on_the_method": {"known_error": "We have no test on magnets or on bands as narrow as its electrons' and holes', whose masses depend strongly on the functional and the U, and whose real carriers often hop as small polarons."}}, "run_times": {"this_property": ["r²SCAN+U single point with band energies, 7 runs (80 atoms, 54 k-points, spin-polarised): from 85 s (bands at 5 k-points) to 11 min (bands at 186 k-points) on 16 vCPUs (AMD EPYC), summing to 54 min.", "BoltzTraP2, band interpolation and Boltzmann transport (80 atoms, 52 bands, 181 irreducible k-points): 13 s on 4 vCPUs (AMD EPYC).", "Together these used 14 vCPU-hours."]}}